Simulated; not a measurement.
{"formula": "LiAcOTe", "space_group": "P4/nmm", "property": "relaxed structure and formation energy", "method": {"name": "r²SCAN", "program": "dft", "known_error": "On compounds other than oxides and halides in our tests, it missed measured formation enthalpies by 0.06 eV per atom and volumes by 1.6% on average."}, "notes": ["A learned potential took the relaxation's first steps, and DFT finished it. No distortion of lower symmetry was looked for, except any that an order of spins or orbitals brings, so the crystal may be unstable against one.", "The values with spin–orbit coupling rest on a further run, with no atom moved. All the others leave it out.", "The hull is built from a list of measured and predicted phases of these elements, in the same method. Most of those were relaxed by a learned potential and then loosely by DFT, which in a few left the potential's cell as it was.", "The formation energy is relative to bcc Li, fcc Ac, O₂ molecules and trigonal Te.", "Our list of phases has no other structure of this formula, so none was compared.", "Actinium has no stable isotope, so this crystal is radioactive.", "The gap in r²SCAN is typically 20 to 30% too narrow, by our tests.", "With spin–orbit coupling a gap in r²SCAN is usually too narrow, so it needn't be nearer the real one than the gap without."], "values": {"formation_energy_eV_per_atom": -2.518, "energy_above_hull_meV_per_atom": 0, "cohesive_energy_eV_per_atom": 5.07, "band_gap_eV": 2.86, "gap_is_direct": true, "least_direct_gap_eV": 2.86, "density_g_per_cm3": 6.74, "volume_Å3_per_atom": 23.26, "magnetic_order": "none", "formation_energy_with_spin_orbit_eV_per_atom": -2.51, "band_gap_with_spin_orbit_eV": 2.56, "least_direct_gap_with_spin_orbit_eV": 2.56, "dimensions_of_bonding": 3, "is_polar": false, "nearest_neighbours_Å": {"Ac–O": 2.49, "Li–Te": 2.77}, "neighbours": {"Li": "4 Te at 2.77 Å [LiTe₄ tetrahedron, angles 103 to 113°]", "Ac": "4 O at 2.49 Å and 4 Te at 3.66 Å [AcO₄Te₄ square antiprism]", "O": "4 Ac at 2.49 Å", "Te": "4 Li at 2.77 Å and 4 Ac at 3.66 Å"}, "shortest_distances_of_other_pairs_Å": {"Li–Li": 3.07, "Ac–Ac": 3.93}, "lowest_mixture_of_other_formulas": [{"formula": "Ac2O2Te", "space_group": "I4/mmm", "share_of_atoms": 0.625, "formation_energy_eV_per_atom": -3.284, "structure_is_by_analogy": true}, {"formula": "Li2Te", "space_group": "Fm-3m", "share_of_atoms": 0.375, "formation_energy_eV_per_atom": -1.196, "structure_is_from": "the Materials Project"}], "energy_above_that_mixture_meV_per_atom": -17}, "structure": {"origin_choice": 2, "cell": {"a": 4.345, "c": 9.855}, "sites": [["Li", "2a", 0.75, 0.25, 0], ["Ac", "2c", 0.25, 0.25, 0.3757], ["O", "2b", 0.75, 0.25, 0.5], ["Te", "2c", 0.25, 0.25, 0.8257]], "relaxed_in": "r²SCAN", "before_relaxation": {"source": "a calculated one from the Alexandria database", "space_group": "P4/nmm", "origin_choice": 2, "cell": {"a": 4.349, "c": 9.881}, "sites": [["Li", "2a", 0.75, 0.25, 0], ["Ac", "2c", 0.25, 0.25, 0.3755], ["O", "2b", 0.75, 0.25, 0.5], ["Te", "2c", 0.25, 0.25, 0.8253]]}}, "notes_on_the_results": {"notes": ["Through its 4 Te, Li shares edges with 4 Li and 4 Ac, and corners with 4 Li (Li–Te–Li 103°) and 8 Ac. Through its 4 O and 4 Te, Ac shares faces with 4 Ac, edges with 4 Li and 4 Ac, and corners with 8 Li and 4 Ac.", "The relaxed crystal is itself among the listed phases, one from Alexandria.", "No moments survive from a start with parallel spins.", "The band gap is direct, at Γ."]}, "run_times": {"relaxation_and_ground_state": ["The learned potential PET-MAD, first guess at the structure, which DFT may not use (8 atoms): 22 s on 4 vCPUs (AMD EPYC).", "r²SCAN single point, 3 runs (8 atoms): from 5 s (32 k-points) to 12 s (64 k-points, spin-polarised) on 4 vCPUs (AMD EPYC), summing to 27 s.", "r²SCAN relaxation (8 atoms, 64 k-points, 6 steps): 35 s on 4 vCPUs (AMD EPYC).", "r²SCAN single point with band energies, 2 runs (8 atoms, 64 k-points): 7 s (bands at 3 k-points) and 11 s (bands at 58 k-points) on 4 vCPUs (AMD EPYC).", "r²SCAN+SOC single point with band energies (8 atoms, 32 k-points, bands at 11 k-points): 39 s on 4 vCPUs (AMD EPYC).", "r²SCAN+SOC single point with band energies (8 atoms, 32 k-points, with a search for the band edges over many further k-points): 54 s on 16 vCPUs (AMD EPYC).", "Together these used 24 vCPU-minutes."]}}